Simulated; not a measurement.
{"formula": "In2Ge3Br8", "space_group": "C2/m", "property": "Bader charges", "method": {"name": "r²SCAN+rVV10, with Bader's analysis of the density", "program": "our DFT code", "known_error": "In our tests on over 100 crystals, our DFT code's and VASP's mean charges of an element differed by 0.01 e in the median, and by about 0.3 e at most, in perchlorates, where our DFT code's match a calculation with all the electrons."}, "notes": ["Sites are numbered by element in the order of the structure's list, and are given only where an element's atoms differ by 0.05 e or more.", "A Bader charge is not an oxidation state: in a salt it's usually smaller, and in an alloy it also counts how the atoms share the space.", "Our own script averages the atoms' charges, and gives any maximum of the density on a bond between two like atoms of a non-metal or metalloid to those atoms.", "The remaining notes are on the crystal's structure and ground state.", "The gap of a halide in r²SCAN+rVV10 is typically 25 to 35% too narrow, by our tests."], "structure": {"cell": {"a": 15.747, "b": 7.944, "c": 7.149, "beta": 107.29}, "sites": [["In", "4i", 0.2501, 0, 0.8204], ["Ge", "2a", 0, 0, 0], ["Ge", "4h", 0, 0.2593, 0.5], ["Br", "4i", 0.1156, 0, 0.3836], ["Br", "4i", 0.3936, 0, 0.5634], ["Br", "8j", 0.1028, 0.2501, 0.8949]], "relaxed_in": "r²SCAN+rVV10", "starting_structure": "a calculated one from the Alexandria database"}, "values": {"mean_charges_e": {"In": 0.76, "Ge": 1.0, "Br": -0.57}, "charges_of_unlike_sites_e": {"Br1": -0.58, "Br2": -0.53, "Br3": -0.58}, "mean_basin_volumes_Å3": {"In": 32.2, "Ge": 17.9, "Br": 37.1}}, "ground_state": {"method": "r²SCAN+rVV10", "program": "our DFT code", "energy_above_hull_meV_per_atom": 175, "magnetic_order": "none"}, "notes_on_the_results": {"notes": ["The basins leave out 3% of the cell, where the density is under 0.001 electrons per bohr³."]}, "run_times": {"this_property": ["Our DFT code, r²SCAN+rVV10 single point with Bader charges (13 atoms, 100 k-points): 14 s on 16 vCPUs (Intel Xeon)."]}}